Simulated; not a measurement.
{"material": "amorphous Ni₅₀Al₂₉B₁₂Si₉", "family": "amorphous metals", "design": {"base": "Ni", "second": "B", "second_percent": 12, "third": "Al", "third_percent": 29, "fourth": "Si", "fourth_percent": 9}, "nominal_atomic_percent": {"Al": 29.0, "B": 12.0, "Ni": 50.0, "Si": 9.0}, "method": "One cell of this glass, which learned potentials quenched from the melt and DFT then relaxed. One cell's values scatter about the glass's. So fast a quench leaves more disorder than a real glass has, and the composition may really crystallise or unmix. VASP then calculated the cells in r²SCAN at one k-point, without spin. A cell counts as relaxed if no force is over 0.15 eV/Å. For the moduli, our DFT code relaxed the atoms of this cell further, to a tolerance of 0.01 eV/Å, in r²SCAN at one k-point, at VASP's volume and with spin treated as in VASP. No atom moved by more than 0.07 Å. Our DFT code then relaxed the atoms again under each of six strains, at ±1%. A cell gives no moduli if an atom then moves by over 0.15 Å. One k-point is coarse for a metal, so a finer mesh could move the moduli either way. The moduli are Voigt's averages, an upper bound. Neighbours are counted within the mean of their solid-angle shells (but within 0.4 Å of the sum of their covalent radii for a pair of B or P with B, Si, P or Ge), and their means are over the atoms. The mean bond length averages each kind of bond's median. The formation energy is from the elements' crystals and molecules, whose runs had their own cutoff and k-meshes, with no correction.", "check_against_measurements": {"summary": "Against measurements on amorphous metals, this method's mean error, and its root-mean-square error in a change, were: density 3% high and 9% (31 cases); Young's modulus 9% low and 17% (58 cases, and 2 with no value). Over amorphous materials of all sorts, they were 1% high and 2% for 50 bond lengths, and 1% high and 13% for 53 coordination numbers. No formation energy or thermal conductivity was compared. Magnetisations were compared almost only for alloys rich in Fe, Co and Ni. The spins start parallel, so a dilute alloy can keep a moment here and really be no ferromagnet, as Co₄₅Y₅₅ did, with 0.12 T. Moduli for which DFT relaxed the atoms under strain, as here, weren't compared with measurements. In those that were, a learned potential proposed how the atoms shift, which relaxes them less fully, and so gives stiffer values. So this record's method is probably further below measured moduli, on average, than that comparison shows.", "properties": {"density": {"bar": "missed, with an error in a change of 9%, against a bar of 5.5% and 80% for predicting no change", "least_change_taken_as_resolved": "10%"}, "Young's modulus": {"bar": "unchecked", "least_change_taken_as_resolved": "22%"}}}, "atoms_in_the_cell": {"Al": 28, "B": 12, "Ni": 49, "Si": 9}, "density_g_per_cm3": 6.035, "youngs_modulus_gpa": 136.25, "mean_coordination": 11.612, "mean_bond_length_angstrom": 2.491, "formation_energy_ev_per_atom": -0.363, "bulk_modulus_gpa": 167.425, "shear_modulus_gpa": 49.931, "failures": [], "structure_from_the_learned_potential": {"cubic_cell_side_angstrom": 10.335, "positions_angstrom": {"Al": [[8.937, 3.13, 0.724], [2.217, 9.295, 9.673], [1.276, 9.771, 6.792], [4.99, 4.536, 1.418], [6.462, 4.352, 5.089], [7.15, 5.086, 9.839], [2.263, 5.628, 5.935], [9.193, 1.548, 3.082], [3.006, 2.995, 10.151], [6.857, 2.961, 2.568], [0.147, 5.884, 4.057], [10.05, 1.926, 7.166], [2.332, 7.566, 1.751], [0.893, 4.963, 1.445], [4.13, 3.661, 6.083], [8.674, 9.024, 2.836], [8.606, 5.636, 1.806], [1.794, 2.739, 4.887], [3.099, 5.21, 3.175], [8.392, 1.103, 9.282], [7.943, 1.004, 5.41], [0.734, 8.878, 4.028], [2.161, 1.262, 8.437], [3.187, 8.195, 5.719], [10.307, 7.927, 8.284], [3.389, 5.339, 8.359], [8.687, 5.643, 7.554], [6.351, 9.202, 7.009]], "B": [[4.126, 8.157, 8.967], [10.252, 4.029, 8.013], [5.385, 7.879, 5.412], [4.999, 0.88, 6.788], [1.327, 4.611, 9.437], [7.817, 1.236, 1.262], [9.679, 2.718, 4.923], [6.236, 2.99, 8.509], [3.045, 7.213, 9.973], [6.142, 7.104, 3.974], [8.541, 5.407, 5.315], [2.152, 0.281, 4.649]], "Ni": [[6.288, 2.408, 6.608], [4.843, 7.155, 7.261], [0.843, 5.757, 7.883], [7.067, 8.935, 4.701], [3.967, 0.653, 9.922], [2.968, 5.343, 0.456], [6.496, 5.38, 3.005], [2.674, 3.2, 2.23], [4.599, 5.995, 4.913], [4.751, 2.095, 1.597], [0.404, 3.417, 3.193], [5.849, 8.999, 9.485], [1.953, 3.504, 7.446], [9.018, 9.845, 6.973], [8.302, 3.314, 8.55], [4.982, 6.563, 9.945], [8.594, 4.143, 3.796], [0.115, 4.368, 5.885], [8.23, 6.84, 3.839], [3.917, 9.727, 7.699], [6.998, 6.671, 5.958], [0.112, 0.785, 5.075], [9.753, 0.703, 0.922], [3.02, 1.18, 6.191], [8.724, 7.213, 10.253], [6.933, 7.018, 8.443], [4.733, 3.562, 3.671], [7.828, 9.524, 0.684], [6.692, 2.538, 0.098], [6.185, 4.784, 7.483], [8.315, 3.523, 6.182], [4.735, 9.897, 5.211], [2.443, 7.62, 7.945], [0.726, 7.493, 6.062], [3.085, 9.33, 3.336], [5.0, 4.12, 9.536], [0.166, 0.007, 8.938], [4.841, 6.989, 2.331], [6.088, 0.876, 8.541], [4.25, 2.377, 8.051], [10.295, 7.336, 2.16], [0.417, 2.666, 9.442], [1.06, 6.853, 10.163], [4.12, 8.83, 0.866], [3.522, 1.403, 3.723], [2.171, 7.061, 3.995], [1.201, 0.697, 2.891], [9.678, 4.996, 9.847], [6.933, 0.462, 2.962]], "Si": [[0.968, 2.206, 1.273], [8.076, 8.939, 8.822], [3.073, 0.522, 1.62], [6.594, 7.502, 0.861], [5.886, 0.346, 0.745], [10.207, 8.871, 0.491], [5.329, 9.089, 3.098], [5.567, 1.636, 4.583], [8.913, 7.936, 5.71]]}}, "structure_relaxed_by_dft": {"cubic_cell_side_angstrom": 10.337, "positions_angstrom": {"Al": [[8.966, 3.179, 0.882], [2.171, 9.313, 9.687], [1.314, 9.754, 6.798], [5.036, 4.633, 1.433], [6.469, 4.223, 5.14], [7.124, 5.14, 9.79], [2.242, 5.632, 5.897], [9.261, 1.412, 3.106], [2.93, 3.065, 10.1], [6.759, 2.875, 2.619], [0.17, 5.86, 4.039], [10.019, 1.873, 7.195], [2.341, 7.562, 1.738], [0.881, 4.986, 1.44], [4.138, 3.698, 6.15], [8.568, 8.849, 2.772], [8.526, 5.644, 1.801], [2.011, 2.848, 4.688], [3.148, 5.3, 3.16], [8.361, 1.192, 9.385], [8.014, 0.928, 5.41], [0.691, 8.965, 3.992], [2.105, 1.268, 8.446], [3.213, 8.175, 5.745], [10.207, 7.817, 8.267], [3.383, 5.348, 8.368], [8.66, 5.555, 7.516], [6.31, 9.315, 7.028]], "B": [[4.096, 8.237, 8.965], [10.24, 4.016, 8.005], [5.41, 7.888, 5.477], [4.951, 0.899, 6.861], [1.282, 4.588, 9.377], [7.822, 1.252, 1.316], [9.667, 2.716, 4.866], [6.222, 2.984, 8.572], [3.048, 7.221, 9.943], [6.132, 7.153, 3.982], [8.583, 5.317, 5.29], [2.264, 0.256, 4.614]], "Ni": [[6.363, 2.326, 6.68], [4.904, 7.184, 7.335], [0.846, 5.737, 7.83], [7.12, 8.877, 4.78], [3.917, 0.68, 9.913], [2.979, 5.381, 0.489], [6.408, 5.349, 3.143], [2.669, 3.27, 2.224], [4.591, 6.006, 5.013], [4.663, 2.212, 1.416], [0.364, 3.364, 3.164], [5.867, 8.999, 9.448], [1.942, 3.495, 7.482], [9.163, 9.653, 6.754], [8.291, 3.334, 8.563], [4.987, 6.6, 9.869], [8.544, 4.096, 3.726], [0.165, 4.299, 5.826], [8.209, 6.727, 3.832], [3.797, 9.767, 7.707], [6.964, 6.533, 5.894], [0.308, 0.904, 5.102], [9.796, 0.698, 0.924], [2.989, 1.256, 6.175], [8.684, 7.272, 0.017], [7.103, 7.106, 8.384], [4.656, 3.535, 3.718], [7.82, 9.583, 0.65], [6.733, 2.613, 0.169], [6.126, 4.764, 7.51], [8.361, 3.438, 6.172], [4.716, 9.914, 5.243], [2.417, 7.639, 7.96], [0.735, 7.54, 6.042], [3.123, 9.298, 3.312], [4.98, 4.105, 9.579], [10.332, 10.271, 8.895], [4.862, 7.058, 2.363], [6.044, 0.915, 8.665], [4.22, 2.407, 8.043], [10.285, 7.307, 2.153], [0.335, 2.662, 9.453], [1.062, 6.864, 10.14], [4.143, 8.838, 0.829], [3.652, 1.337, 3.644], [2.146, 7.124, 4.001], [1.298, 0.795, 2.9], [9.65, 5.043, 9.849], [7.032, 0.401, 3.015]], "Si": [[1.016, 2.213, 1.234], [8.124, 9.091, 8.758], [3.078, 0.516, 1.586], [6.539, 7.557, 0.813], [5.848, 0.375, 0.802], [10.229, 8.859, 0.514], [5.383, 9.15, 3.131], [5.62, 1.616, 4.658], [8.904, 7.695, 5.718]]}}, "run_times": ["tight r²SCAN relaxation in our DFT code, 6 runs (98 to 102 atoms): 26 to 67 s each on 16 vCPUs (AMD EPYC, Intel Xeon).", "r²SCAN relaxations in our DFT code at a strain of each sign, 21 runs (98 to 102 atoms): 33 to 87 s each on 16 vCPUs (AMD EPYC, Intel Xeon)."]}